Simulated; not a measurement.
{"formula": "Y3ScO6", "space_group": "R-3", "property": "large polarons", "method": {"name": "r²SCAN, by Fröhlich's model and Feynman's solution of it, from the band masses, the Born charges and the vibrations at Γ", "program": "dft", "known_error": "In our tests on six simple semiconductors and halides, the electrons' coupling lay within 20% of the value that follows from measurements in five (listed by Devreese, arXiv:cond-mat/0004497) and was half of it in CuCl (whose measured phonon we took from memory), and holes, edges of d or f bands and compounds of Pb, Bi or Po weren't tested."}, "notes": ["Masses are in electron masses, at the polar phonons' energy from each band edge, and α is the Fröhlich coupling. The model leaves out short-range forces, which can trap a carrier whatever its α.", "The remaining notes are on the crystal's structure and ground state.", "The gap in r²SCAN is typically 20 to 30% too narrow, by our tests."], "values": {"electron_frohlich_coupling": 1.93, "electron_polaron_binding_meV": 152, "electron_polaron_mass_m_e": 0.9, "hole_frohlich_coupling": null, "hole_polaron_binding_meV": null, "hole_polaron_mass_m_e": null, "mean_longitudinal_polar_phonon_meV": 77}, "structure": {"cell": {"a": 9.444, "c": 10.956}, "sites": [["Y", "18f", 0.0412, 0.267, 0.2058], ["Sc", "3a", 0, 0, 0], ["Sc", "3b", 0, 0, 0.5], ["O", "18f", 0.0277, 0.1856, 0.8797], ["O", "18f", 0.0274, 0.2092, 0.4033]], "relaxed_in": "r²SCAN", "starting_structure": "a calculated one from the Materials Cloud three-dimensional crystals database, as copied in the data set Massive Atomic Diversity"}, "ground_state": {"method": "r²SCAN", "program": "dft", "energy_above_hull_meV_per_atom": 0, "magnetic_order": "none"}, "notes_on_the_results": {"notes": ["ε∞ is 3.86 and ε₀ is 13.1, and 1/ε∞ − 1/ε₀, as a mean over directions, is 0.183. The longitudinal polar modes that screen most lie at about 76 meV.", "Electrons, at Γ: the conductivity mass is 0.62, and α uses ⟨√m⟩² = 0.62. Summed over the polar modes, α is 1.93, and with a mean phonon of 77 meV the length √(ħ/2mω) is 8.9 Å. The polaron is bound by 152 meV, and its mass is 0.90.", "Holes, at Γ: the conductivity mass is 4.1, and α uses ⟨√m⟩² = 4.1, over 2 bands. Summed over the polar modes, α is 4.96, and with a mean phonon of 77 meV the length √(ħ/2mω) is 3.5 Å. The polaron is bound by 410 meV, and its mass is 33. With the band's anisotropy, the coupling is taken to add to the polaron's mass as α = 6.24 would in a round band. The bands' mixing, which is left out, would make the polaron heavier. By direction and band, the masses run from about 0.72 to 14 or more, so one mass stands for them only roughly. The polaron's mass is unsure, since at so strong a coupling it rises steeply with any error in α, and the carrier may trap itself. None of these numbers for the holes counts as a value, since in r²SCAN another valley, or a flat stretch of the band, lies within 0.05 eV of their edge, and the model leaves that out."]}, "run_times": {"this_property": ["r²SCAN DFPT Γ-point phonons, permittivity and Born charges with their ground state (20 atoms, 54 k-points): 4.2 min on 16 vCPUs (AMD EPYC).", "r²SCAN single point with band energies (20 atoms, 54 k-points, bands at 77 k-points): 8 s on 16 vCPUs (AMD EPYC).", "r²SCAN single point with band energies, 2 runs (20 atoms, 54 k-points, bands at 19 k-points): 11 to 23 s each on 4 vCPUs.", "Together these used 71 vCPU-minutes."]}}